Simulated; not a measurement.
{"formula": "Y3As2Se", "space_group": "P-3m1", "property": "orbital make-up of the electronic states", "method": {"name": "r²SCAN, with Löwdin's projections of the states", "program": "our DFT code", "known_error": "In our tests on 61 crystals, our DFT code and VASP agreed within 0.05 eV on a centre and 1 point on a share nine times in ten, but another choice of orbitals often changes a share by 10 to 60% of itself, and typically moves a centre by 0.1 eV, or by 0.3 for an early metal's d and 0.7 for a metal's p."}, "notes": ["Our DFT code projects the states on free atoms' orbitals, made orthogonal by Löwdin's method, and our own script averages over energy, so counts and shares are approximate.", "A shell's centre is the mean energy of the middle 80% of its filled states, over all its element's atoms, and its marks are the means around their 10% and 90% points. Its count includes its share of the bonds, so a formally empty shell has one too.", "Energies are from the Fermi level, and states are counted down to −17 eV. A shell may have gaps between its marks, so its centre is a mean and needn't be a level. Weight in a distant band can pull a mark far out, and the centre too.", "Densities of states are of both spins, and are converged to about 5%, except beside narrow peaks and in dips. Those at the Fermi level are averaged over about 0.1 eV, so beside a steep edge they take in its tail.", "The rest of the states lies in shells that aren't named, such as most elements' outer s, or in no orbital, as between the atoms. Most metals' empty p shells aren't projected on, so their neighbours' counts and shares take in part of that weight.", "The d shell of Y is wide enough to take in part of the neighbours' states, so its weight in the filled states and at the Fermi level can be too high.", "These states are calculated without spin–orbit coupling, which would split Se 4p."], "values": {"filled_shells": {"Y 4d": {"electrons_per_atom": 2.0, "centre_eV": null, "lower_mark_eV": null, "upper_mark_eV": -0.9}, "As 4s": {"electrons_per_atom": 1.5, "centre_eV": -11.3, "lower_mark_eV": -11.7, "upper_mark_eV": -10.9}, "As 4p": {"electrons_per_atom": 4.0, "centre_eV": -3.21, "lower_mark_eV": -4.5, "upper_mark_eV": -2.3}, "Se 4p": {"electrons_per_atom": 4.7, "centre_eV": -4.87, "lower_mark_eV": -5.8, "upper_mark_eV": -3.5}}, "states_at_the_fermi_level_per_eV_per_atom": 0.24, "mean_states_per_eV_per_atom_in_ranges_from_the_fermi_level": {"−1.5 to 0 eV": 0.11, "−0.3 to 0 eV": 0.21, "0 to 0.3 eV": 0.29, "0 to 1.5 eV": 0.5}, "shares_at_the_fermi_level_percent": {"Y 4d": 83, "As 4p": 8, "Se 4p": 3, "the rest": 5}, "states_at_the_fermi_level_per_eV_per_atom_of_its_element": {"Y 4d": 0.39, "As 4s": 0.002, "As 4p": 0.06, "Se 4p": 0.049}}, "structure": {"cell": {"a": 4.105, "c": 10.071}, "sites": [["Y", "1a", 0, 0, 0], ["Y", "2d", "1/3", "2/3", 0.3217], ["As", "2d", "1/3", "2/3", 0.8327], ["Se", "1b", 0, 0, 0.5]], "relaxed_in": "r²SCAN", "starting_structure": "a calculated one from the Open Quantum Materials Database"}, "ground_state": {"method": "r²SCAN", "program": "our DFT code", "energy_above_hull_meV_per_atom": 8, "magnetic_order": "none"}, "notes_on_the_results": {"notes": ["Part of Y 4d lies far down, among the s bands, which pull its lower mark down to −9.7 eV, and can pull its centre too, which comes out at −3.73 eV, so neither is given as a value.", "Within 1.5 eV of the Fermi level the density of states, per eV and atom and averaged over about 0.1 eV, is highest (0.78) at the upper end of that range. Within 1.5 eV of the Fermi level it is lowest (0.006) at −1.35 eV.", "The remaining notes are on the crystal's structure and ground state.", "The crystal lies 8 meV per atom above another structure of this formula, one from OQMD in space group Immm."]}, "run_times": {"this_property": ["Our DFT code, r²SCAN single point with density of states (6 atoms, 400 k-points, 2,527-point k-mesh for the density of states): 13 s on 16 vCPUs (Intel Xeon)."]}}